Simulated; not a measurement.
{"formula": "Co2AsP", "space_group": "Pmn2_1", "property": "band gap", "method": {"name": "HSE06, without phonons or spin–orbit coupling", "program": "dft", "known_error": "In our tests HSE06 closed several narrow gaps, of up to 0.3 eV, and an optical one of 0.75 eV. A zero can also be false where the real crystal has a lower symmetry."}, "notes": ["The run keeps the crystal's symmetry, so it could miss a gap that needs orbitals or charges to order.", "The remaining notes are on the crystal's structure and ground state.", "r²SCAN puts the magnetic metals Cr, Fe and Co too low in energy beside many of their compounds, so one that has been made can seem unstable, most of all where that element is among its competing phases."], "caution": "Some of these results are doubtful; see the notes after them.", "structure": {"cell": {"a": 3.345, "b": 5.152, "c": 5.684}, "sites": [["Co", "2a", 0, 0.2386, 0], ["Co", "2a", 0, 0.7635, 0.0959], ["As", "2a", 0, 0.5524, 0.7151], ["P", "2a", 0, 0.0501, 0.3827]], "relaxed_in": "r²SCAN", "starting_structure": "a calculated one from the Open Quantum Materials Database"}, "values": {"band_gap_eV": 0.0, "sizes_of_the_largest_moments_within_atomic_spheres_μB": {"Co": 1.18}}, "ground_state": {"method": "r²SCAN", "program": "dft", "energy_above_hull_meV_per_atom": 76, "band_gap_eV": 0.0, "magnetic_order": "ferromagnetic"}, "notes_on_the_results": {"notes": ["Neither spin has a gap at the Fermi level in HSE06.", "The moments change markedly in HSE06: one on Co is 1.18 μB and has turned over, against 0.37 μB in r²SCAN.", "In a metal a hybrid usually overstates the moments of d electrons, so the larger moment needn't be the right one.", "The remaining notes are on the crystal's structure and ground state.", "DFT often gives a metal weak moments that the real one lacks, so this one's may not be real."]}, "run_times": {"this_property": ["HSE06 single point with band energies (8 atoms, 192 k-points, bands at 7 k-points, spin-polarised): 15 min on 16 vCPUs (Intel Xeon).", "HSE06 single point (8 atoms, 192 k-points, spin-polarised): 2.1 min on 16 vCPUs (AMD EPYC).", "Together these used 4.5 vCPU-hours."]}}